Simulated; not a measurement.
{"formula": "Rb2In2As3", "space_group": "C2/m", "property": "Bader charges", "method": {"name": "r²SCAN+rVV10, with Bader's analysis of the density", "program": "our DFT code", "known_error": "In our tests on over 100 crystals, our DFT code's and VASP's mean charges of an element differed by 0.01 e in the median, and by about 0.3 e at most, in perchlorates, where our DFT code's match a calculation with all the electrons."}, "notes": ["Sites are numbered by element in the order of the structure's list, and are given only where an element's atoms differ by 0.05 e or more.", "A Bader charge is not an oxidation state: in a salt it's usually smaller, and in an alloy it also counts how the atoms share the space.", "Our own script averages the atoms' charges, and gives any maximum of the density on a bond between two like atoms of a non-metal or metalloid to those atoms.", "Electrons between the atoms, as in an electride, count as an atom's unless the density has a maximum there."], "caution": "The crystal's structure or ground state is in some doubt; see the notes after the results.", "structure": {"cell": {"a": 18.432, "b": 4.5, "c": 12.788, "beta": 125.16}, "sites": [["Rb", "4i", 0.1262, 0, 0.4795], ["Rb", "4i", 0.2306, 0, 0.8369], ["In", "4i", 0.0868, 0, 0.1452], ["In", "4i", 0.4724, 0, 0.2134], ["As", "4i", 0.095, 0, 0.9407], ["As", "4i", 0.3567, 0, 0.7138], ["As", "4i", 0.4364, 0, 0.3883]], "relaxed_in": "r²SCAN+rVV10", "starting_structure": "a calculated one from the Alexandria database"}, "values": {"mean_charges_e": {"Rb": 0.75, "In": 0.67, "As": -0.95}, "charges_of_unlike_sites_e": {"As1": -1.03, "As2": -1.02, "As3": -0.79}, "mean_basin_volumes_Å3": {"Rb": 28.3, "In": 24.4, "As": 37.1}}, "ground_state": {"method": "r²SCAN+rVV10", "program": "our DFT code", "energy_above_hull_meV_per_atom": 39, "magnetic_order": "none"}, "notes_on_the_results": {"notes": ["The remaining notes are on the crystal's structure and ground state.", "The ground state's bands, in r²SCAN+rVV10, touch or overlap only slightly, and that functional can close a real gap."]}, "run_times": {"this_property": ["Our DFT code, r²SCAN+rVV10 single point with Bader charges (14 atoms, 240 k-points): 35 s on 16 vCPUs (Intel Xeon)."]}}